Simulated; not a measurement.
{"material": "amorphous Zn₀.₇Zr₀.₃O₁.₃ on GaN", "family": "amorphous insulators on GaN and silicon carbide", "design": {"channel": "GaN", "host": "Zn", "guest": "Zr", "share": 0.3, "nitrogen": 0}, "what": "one periodic stack of amorphous Zn₀.₇Zr₀.₃O₁.₃ and GaN(0001), with two interfaces", "formula": "Ga120Zn39Zr17H18N120O82", "method": "Quenched from the melt with the learned potential PET-MAD, and partly relaxed in r²SCAN with the channel's inner planes held. The barriers use this stack's line-up, HSE06 edges for the channel, and dielectric-dependent PBE0 edges for the vibrating glass. The channel is two mirrored halves, whose backs are capped with hydrogen and face each other across a gap.", "check_against_measurements": {"summary": "Barriers for holes were compared with 18 photoemission values from three groups, mostly of simple oxides on GaN. A change of insulator within one group's values was 0.63 eV off, against 1.03 eV for predicting no change, but among the metal oxides alone it was hardly better than predicting no change. Barriers for electrons failed the same check (1.6 eV off, no better than no change), and oxynitrides, the interface's own dipole and the other properties are unchecked.", "properties": {"barrier for holes": {"bar": "missed, with an error in a change of 0.63 eV, where 0.5 was allowed and predicting no change gives 1.03", "least_change_taken_as_resolved": "0.65 eV"}}, "failed": {"barrier for electrons": "an error in a change of 1.63 eV, against a bar of 0.50 and 1.60 for predicting no change"}}, "known_limit": "Against 12 measured cases on GaN and SiC, ten of this method's conduction edges were within about 0.8 eV, as often high as low. MgO's was about 3 eV too low, and that of an oxide of Al and Ti 1.5 eV too high. So a change in the barrier for electrons between insulators was no better than predicting none.", "caveats": ["By our own rule, a cell is partly crystallised if its cations' strongest Bragg peak is over half a perfect crystal's. Glassy ones have 0.15 to 0.4 of it, and some lie between.", "The hybrid's gaps of these glasses can miss those of real films by about 2 eV either way. Silica's is 9.9 eV against a measured 8.9 (Afanas'ev and Stesmans, 2000), and MgO's barriers on GaN are 2.3 eV for holes and 0.1 for electrons, against a measured 1.2 and 2.8 (Supardan and colleagues, 2019)."], "against_photoemission": "This very pair wasn't compared. In the check's ZnO on GaN, the barrier for holes is 0.71 eV below one group's measured value. This design may miss by another amount.", "quench_ps": 14.1, "partly_crystallised": false, "strongest_bragg_peak_of_the_cations": 0.206, "barriers_ev": {"electrons": -0.247, "holes": 1.293}, "r2scan_gap_at_one_k_point_ev": 2.19, "largest_force_left_ev_angstrom": 0.056, "structure_from_learned_potential": {"lattice_angstrom": [[9.567, 5.524, 0.0], [-9.567, 5.524, 0.0], [0.0, 0.0, 49.341]], "sites_fractional": [["Ga", 0.002, 0.5022, 0.5664], ["Ga", 0.1693, 0.8361, 0.5678], ["Ga", 0.0063, 0.0024, 0.5703], ["Ga", 0.1735, 0.3369, 0.5686], ["Ga", 0.3387, 0.6737, 0.5688], ["Ga", 0.3393, 0.1711, 0.5676], ["Ga", 0.5023, 0.5044, 0.568], ["Ga", 0.6683, 0.8361, 0.5714], ["Ga", 0.5064, 0.005, 0.5695], ["Ga", 0.6706, 0.3361, 0.5678], ["Ga", 0.8344, 0.6708, 0.5683], ["Ga", 0.8399, 0.1695, 0.5682], ["N", 0.1708, 0.6704, 0.555], ["N", 0.3389, 0.0034, 0.5559], ["N", 0.1706, 0.1691, 0.5558], ["N", 0.3354, 0.5048, 0.5556], ["N", 0.5052, 0.8396, 0.5561], ["N", 0.5045, 0.3374, 0.5553], ["N", 0.6685, 0.6714, 0.5556], ["N", 0.8381, 0.0007, 0.5571], ["N", 0.6717, 0.1694, 0.5556], ["N", 0.8342, 0.5034, 0.5551], ["N", 0.0027, 0.8363, 0.5556], ["N", 0.0061, 0.335, 0.5553], ["Ga", 0.1678, 0.6674, 0.5158], ["Ga", 0.3345, 0.0003, 0.5162], ["Ga", 0.1666, 0.1666, 0.5162], ["Ga", 0.3334, 0.5007, 0.5161], ["Ga", 0.5012, 0.8343, 0.5166], ["Ga", 0.5007, 0.3341, 0.5159], ["Ga", 0.6669, 0.6678, 0.5163], ["Ga", 0.8337, 0.9992, 0.517], ["Ga", 0.667, 0.1666, 0.5161], ["Ga", 0.8331, 0.5007, 0.5158], ["Ga", 0.0002, 0.8338, 0.5162], ["Ga", 0.0009, 0.3331, 0.5159], ["N", 0.0, 0.5, 0.503], ["N", 0.1667, 0.8333, 0.503], ["N", 0.0, 0.0, 0.503], ["N", 0.1667, 0.3333, 0.503], ["N", 0.3333, 0.6667, 0.503], ["N", 0.3333, 0.1667, 0.503], ["N", 0.5, 0.5, 0.503], ["N", 0.6667, 0.8333, 0.503], ["N", 0.5, 0.0, 0.503], ["N", 0.6667, 0.3333, 0.503], ["N", 0.8333, 0.6667, 0.503], ["N", 0.8333, 0.1667, 0.503], ["Ga", 0.0, 0.5, 0.4634], ["Ga", 0.1667, 0.8333, 0.4634], ["Ga", 0.0, 0.0, 0.4634], ["Ga", 0.1667, 0.3333, 0.4634], ["Ga", 0.3333, 0.6667, 0.4634], ["Ga", 0.3333, 0.1667, 0.4634], ["Ga", 0.5, 0.5, 0.4634], ["Ga", 0.6667, 0.8333, 0.4634], ["Ga", 0.5, 0.0, 0.4634], ["Ga", 0.6667, 0.3333, 0.4634], ["Ga", 0.8333, 0.6667, 0.4634], ["Ga", 0.8333, 0.1667, 0.4634], ["N", 0.1667, 0.6667, 0.4504], ["N", 0.3333, 1.0, 0.4504], ["N", 0.1667, 0.1667, 0.4504], ["N", 0.3333, 0.5, 0.4504], ["N", 0.5, 0.8333, 0.4504], ["N", 0.5, 0.3333, 0.4504], ["N", 0.6667, 0.6667, 0.4504], ["N", 0.8333, 1.0, 0.4504], ["N", 0.6667, 0.1667, 0.4504], ["N", 0.8333, 0.5, 0.4504], ["N", 0.0, 0.8333, 0.4504], ["N", 1.0, 0.3333, 0.4504], ["Ga", 0.1667, 0.6667, 0.4107], ["Ga", 0.3333, 1.0, 0.4107], ["Ga", 0.1667, 0.1667, 0.4107], ["Ga", 0.3333, 0.5, 0.4107], ["Ga", 0.5, 0.8333, 0.4107], ["Ga", 0.5, 0.3333, 0.4107], ["Ga", 0.6667, 0.6667, 0.4107], ["Ga", 0.8333, 1.0, 0.4107], ["Ga", 0.6667, 0.1667, 0.4107], ["Ga", 0.8333, 0.5, 0.4107], ["Ga", 0.0, 0.8333, 0.4107], ["Ga", 1.0, 0.3333, 0.4107], ["N", 0.0, 0.5, 0.3978], ["N", 0.1667, 0.8333, 0.3978], ["N", 0.0, 0.0, 0.3978], ["N", 0.1667, 0.3333, 0.3978], ["N", 0.3333, 0.6667, 0.3978], ["N", 0.3333, 0.1667, 0.3978], ["N", 0.5, 0.5, 0.3978], ["N", 0.6667, 0.8333, 0.3978], ["N", 0.5, 0.0, 0.3978], ["N", 0.6667, 0.3333, 0.3978], ["N", 0.8333, 0.6667, 0.3978], ["N", 0.8333, 0.1667, 0.3978], ["Ga", 0.0, 0.5, 0.3581], ["Ga", 0.1667, 0.8333, 0.3581], ["Ga", 0.0, 0.0, 0.3581], ["Ga", 0.1667, 0.3333, 0.3581], ["Ga", 0.3333, 0.6667, 0.3581], ["Ga", 0.3333, 0.1667, 0.3581], ["Ga", 0.5, 0.5, 0.3581], ["Ga", 0.6667, 0.8333, 0.3581], ["Ga", 0.5, 0.0, 0.3581], ["Ga", 0.6667, 0.3333, 0.3581], ["Ga", 0.8333, 0.6667, 0.3581], ["Ga", 0.8333, 0.1667, 0.3581], ["N", 0.1667, 0.6667, 0.3451], ["N", 0.3333, 1.0, 0.3451], ["N", 0.1667, 0.1667, 0.3451], ["N", 0.3333, 0.5, 0.3451], ["N", 0.5, 0.8333, 0.3451], ["N", 0.5, 0.3333, 0.3451], ["N", 0.6667, 0.6667, 0.3451], ["N", 0.8333, 1.0, 0.3451], ["N", 0.6667, 0.1667, 0.3451], ["N", 0.8333, 0.5, 0.3451], ["N", 0.0, 0.8333, 0.3451], ["N", 1.0, 0.3333, 0.3451], ["H", 0.3333, 1.0, 0.3245], ["H", 0.1667, 0.1667, 0.3245], ["H", 0.3333, 0.5, 0.3245], ["H", 0.5, 0.8333, 0.3245], ["H", 0.6667, 0.6667, 0.3245], ["H", 0.6667, 0.1667, 0.3245], ["H", 0.8333, 0.5, 0.3245], ["H", 0.0, 0.8333, 0.3245], ["H", 1.0, 0.3333, 0.3245], ["Ga", 0.9974, 0.5036, 0.9985], ["Ga", 0.1623, 0.8307, 0.0008], ["Ga", 0.9957, 0.9989, 0.0007], ["Ga", 0.1648, 0.3315, 0.9987], ["Ga", 0.3315, 0.6664, 0.9986], ["Ga", 0.3336, 0.1672, 0.0008], ["Ga", 0.4957, 0.497, 0.9989], ["Ga", 0.6627, 0.8324, 0.9988], ["Ga", 0.4969, 0.9987, 0.0004], ["Ga", 0.6694, 0.3336, 0.0041], ["Ga", 0.8261, 0.6629, 0.999], ["Ga", 0.8299, 0.1661, 0.999], ["N", 0.1656, 0.6664, 0.0128], ["N", 0.3297, 0.998, 0.013], ["N", 0.1649, 0.1669, 0.0131], ["N", 0.3305, 0.4985, 0.012], ["N", 0.4978, 0.8329, 0.0128], ["N", 0.4994, 0.3336, 0.0136], ["N", 0.6608, 0.6647, 0.0121], ["N", 0.829, 0.9998, 0.0127], ["N", 0.6644, 0.1621, 0.014], ["N", 0.8355, 0.5038, 0.0143], ["N", 0.9947, 0.8299, 0.0127], ["N", 0.9982, 0.3341, 0.0112], ["Ga", 0.1667, 0.6663, 0.0522], ["Ga", 0.333, 0.9996, 0.0526], ["Ga", 0.1663, 0.167, 0.0525], ["Ga", 0.3331, 0.5, 0.0519], ["Ga", 0.4999, 0.833, 0.0522], ["Ga", 0.4995, 0.3338, 0.0529], ["Ga", 0.666, 0.6664, 0.0519], ["Ga", 0.8324, 0.9999, 0.0522], ["Ga", 0.6667, 0.1652, 0.0531], ["Ga", 0.8352, 0.5018, 0.053], ["Ga", 0.9991, 0.8325, 0.0523], ["Ga", 0.9998, 0.3337, 0.0516], ["N", 0.0, 0.5, 0.0656], ["N", 0.1667, 0.8333, 0.0656], ["N", 0.0, 0.0, 0.0656], ["N", 0.1667, 0.3333, 0.0656], ["N", 0.3333, 0.6667, 0.0656], ["N", 0.3333, 0.1667, 0.0656], ["N", 0.5, 0.5, 0.0656], ["N", 0.6667, 0.8333, 0.0656], ["N", 0.5, 0.0, 0.0656], ["N", 0.6667, 0.3333, 0.0656], ["N", 0.8333, 0.6667, 0.0656], ["N", 0.8333, 0.1667, 0.0656], ["Ga", 0.0, 0.5, 0.1053], ["Ga", 0.1667, 0.8333, 0.1053], ["Ga", 0.0, 0.0, 0.1053], ["Ga", 0.1667, 0.3333, 0.1053], ["Ga", 0.3333, 0.6667, 0.1053], ["Ga", 0.3333, 0.1667, 0.1053], ["Ga", 0.5, 0.5, 0.1053], ["Ga", 0.6667, 0.8333, 0.1053], ["Ga", 0.5, 0.0, 0.1053], ["Ga", 0.6667, 0.3333, 0.1053], ["Ga", 0.8333, 0.6667, 0.1053], ["Ga", 0.8333, 0.1667, 0.1053], ["N", 0.1667, 0.6667, 0.1182], ["N", 0.3333, 1.0, 0.1182], ["N", 0.1667, 0.1667, 0.1182], ["N", 0.3333, 0.5, 0.1182], ["N", 0.5, 0.8333, 0.1182], ["N", 0.5, 0.3333, 0.1182], ["N", 0.6667, 0.6667, 0.1182], ["N", 0.8333, 1.0, 0.1182], ["N", 0.6667, 0.1667, 0.1182], ["N", 0.8333, 0.5, 0.1182], ["N", 0.0, 0.8333, 0.1182], ["N", 1.0, 0.3333, 0.1182], ["Ga", 0.1667, 0.6667, 0.1579], ["Ga", 0.3333, 1.0, 0.1579], ["Ga", 0.1667, 0.1667, 0.1579], ["Ga", 0.3333, 0.5, 0.1579], ["Ga", 0.5, 0.8333, 0.1579], ["Ga", 0.5, 0.3333, 0.1579], ["Ga", 0.6667, 0.6667, 0.1579], ["Ga", 0.8333, 1.0, 0.1579], ["Ga", 0.6667, 0.1667, 0.1579], ["Ga", 0.8333, 0.5, 0.1579], ["Ga", 0.0, 0.8333, 0.1579], ["Ga", 1.0, 0.3333, 0.1579], ["N", 0.0, 0.5, 0.1709], ["N", 0.1667, 0.8333, 0.1709], ["N", 0.0, 0.0, 0.1709], ["N", 0.1667, 0.3333, 0.1709], ["N", 0.3333, 0.6667, 0.1709], ["N", 0.3333, 0.1667, 0.1709], ["N", 0.5, 0.5, 0.1709], ["N", 0.6667, 0.8333, 0.1709], ["N", 0.5, 0.0, 0.1709], ["N", 0.6667, 0.3333, 0.1709], ["N", 0.8333, 0.6667, 0.1709], ["N", 0.8333, 0.1667, 0.1709], ["Ga", 0.0, 0.5, 0.2105], ["Ga", 0.1667, 0.8333, 0.2105], ["Ga", 0.0, 0.0, 0.2105], ["Ga", 0.1667, 0.3333, 0.2105], ["Ga", 0.3333, 0.6667, 0.2105], ["Ga", 0.3333, 0.1667, 0.2105], ["Ga", 0.5, 0.5, 0.2105], ["Ga", 0.6667, 0.8333, 0.2105], ["Ga", 0.5, 0.0, 0.2105], ["Ga", 0.6667, 0.3333, 0.2105], ["Ga", 0.8333, 0.6667, 0.2105], ["Ga", 0.8333, 0.1667, 0.2105], ["N", 0.1667, 0.6667, 0.2235], ["N", 0.3333, 1.0, 0.2235], ["N", 0.1667, 0.1667, 0.2235], ["N", 0.3333, 0.5, 0.2235], ["N", 0.5, 0.8333, 0.2235], ["N", 0.5, 0.3333, 0.2235], ["N", 0.6667, 0.6667, 0.2235], ["N", 0.8333, 1.0, 0.2235], ["N", 0.6667, 0.1667, 0.2235], ["N", 0.8333, 0.5, 0.2235], ["N", 0.0, 0.8333, 0.2235], ["N", 1.0, 0.3333, 0.2235], ["H", 0.3333, 1.0, 0.2442], ["H", 0.1667, 0.1667, 0.2442], ["H", 0.3333, 0.5, 0.2442], ["H", 0.5, 0.8333, 0.2442], ["H", 0.6667, 0.6667, 0.2442], ["H", 0.6667, 0.1667, 0.2442], ["H", 0.8333, 0.5, 0.2442], ["H", 0.0, 0.8333, 0.2442], ["H", 1.0, 0.3333, 0.2442], ["O", 0.8722, 0.097, 0.8146], ["O", 0.115, 0.1249, 0.7844], ["O", 0.3905, 0.0329, 0.7026], ["O", 0.6104, 0.6865, 0.7514], ["Zr", 0.7192, 0.1393, 0.8187], ["O", 0.3437, 0.5503, 0.7386], ["Zn", 0.997, 0.8258, 0.6269], ["Zn", 0.4794, 0.9856, 0.8914], ["O", 0.8068, 0.6368, 0.9619], ["Zn", 0.5187, 0.3603, 0.6238], ["Zn", 0.8246, 0.4268, 0.8444], ["Zr", 0.4129, 0.0735, 0.7431], ["Zn", 0.978, 0.2408, 0.7842], ["O", 0.9771, 0.0049, 0.7067], ["O", 0.5121, 0.102, 0.7827], ["O", 0.9969, 0.5007, 0.6031], ["O", 0.8893, 0.7298, 0.7291], ["O", 0.4953, 0.2751, 0.7507], ["O", 0.4476, 0.1034, 0.8692], ["O", 0.2366, 0.0135, 0.6532], ["O", 0.9908, 0.9962, 0.9639], ["O", 0.6686, 0.8418, 0.9614], ["O", 0.1547, 0.8321, 0.9617], ["O", 0.9446, 0.8138, 0.7975], ["Zn", 0.6373, 0.0244, 0.7547], ["O", 0.079, 0.9136, 0.8584], ["O", 0.3441, 0.3739, 0.9017], ["Zn", 0.0244, 0.3709, 0.9458], ["Zr", 0.192, 0.1709, 0.6306], ["Zr", 0.6834, 0.3251, 0.7717], ["Zn", 0.114, 0.5445, 0.8151], ["Zn", 0.9419, 0.5904, 0.7265], ["O", 0.0369, 0.1455, 0.8734], ["Zn", 0.9694, 0.8145, 0.6925], ["O", 0.59, 0.1997, 0.6659], ["O", 0.181, 0.0877, 0.9153], ["O", 0.492, 0.501, 0.605], ["O", 0.8423, 0.4385, 0.6991], ["O", 0.2429, 0.9188, 0.8146], ["O", 0.868, 0.9432, 0.7596], ["O", 0.0451, 0.1868, 0.6534], ["Zr", 0.0199, 0.5242, 0.6709], ["Zn", 0.5112, 0.7847, 0.9403], ["Zn", 0.7966, 0.9563, 0.7253], ["Zr", 0.8726, 0.1691, 0.8878], ["O", 0.3394, 0.6854, 0.6064], ["Zn", 0.1519, 0.9675, 0.7878], ["O", 0.425, 0.883, 0.6637], ["O", 0.9004, 0.8611, 0.6602], ["O", 0.0439, 0.0104, 0.6075], ["O", 0.2073, 0.9987, 0.7497], ["Zn", 0.9787, 0.6701, 0.9458], ["Zr", 0.877, 0.2955, 0.7237], ["Zn", 0.5607, 0.2864, 0.8843], ["O", 0.1663, 0.5155, 0.6481], ["O", 0.2929, 0.2302, 0.8396], ["O", 0.341, 0.6847, 0.962], ["O", 0.5534, 0.9488, 0.8239], ["Zn", 0.3384, 0.5257, 0.6266], ["Zn", 0.8357, 0.5176, 0.6245], ["O", 0.435, 0.8837, 0.7561], ["O", 0.183, 0.3309, 0.6072], ["O", 0.8078, 0.237, 0.8539], ["O", 0.8172, 0.1229, 0.699], ["Zr", 0.3193, 0.3135, 0.939], ["Zn", 0.28, 0.0546, 0.8487], ["Zn", 0.1543, 0.0003, 0.9505], ["Zn", 0.2368, 0.2744, 0.8725], ["Zn", 0.3396, 0.9966, 0.6214], ["O", 0.8798, 0.435, 0.7528], ["O", 0.822, 0.1669, 0.9604], ["O", 0.6417, 0.1662, 0.7281], ["Zn", 0.659, 0.6657, 0.6248], ["O", 0.2917, 0.6821, 0.7977], ["O", 0.5189, 0.0257, 0.6081], ["O", 0.5522, 0.4558, 0.7055], ["O", 0.0079, 0.5204, 0.961], ["O", 0.8477, 0.1877, 0.6056], ["Zn", 0.2501, 0.8643, 0.6778], ["O", 0.722, 0.3297, 0.8111], ["O", 0.4826, 0.4655, 0.961], ["O", 0.8303, 0.6775, 0.6058], ["O", 0.6069, 0.8964, 0.716], ["O", 0.4993, 0.6451, 0.651], ["O", 0.9971, 0.5894, 0.8333], ["Zn", 0.3935, 0.1689, 0.6745], ["Zn", 0.3112, 0.8297, 0.9457], ["Zn", 0.2977, 0.5323, 0.7787], ["O", 0.0862, 0.7204, 0.697], ["O", 0.5779, 0.3037, 0.9227], ["O", 0.1321, 0.395, 0.8012], ["Zn", 0.5059, 0.512, 0.6729], ["O", 0.6709, 0.3311, 0.606], ["O", 0.9716, 0.3275, 0.9095], ["Zn", 0.0331, 0.7748, 0.8316], ["O", 0.6964, 0.3343, 0.9679], ["Zr", 0.7984, 0.7253, 0.7631], ["O", 0.8679, 0.3566, 0.6486], ["O", 0.0111, 0.2406, 0.7441], ["Zn", 0.0222, 0.3529, 0.6229], ["O", 0.6864, 0.5126, 0.768], ["O", 0.6561, 0.8275, 0.6083], ["O", 0.7762, 0.1811, 0.7748], ["O", 0.8504, 0.9838, 0.9072], ["O", 0.3242, 0.1643, 0.9636], ["O", 0.3522, 0.1786, 0.6055], ["O", 0.4122, 0.8315, 0.9137], ["Zr", 0.0988, 0.111, 0.7411], ["Zr", 0.7005, 0.1871, 0.6294], ["Zn", 0.6719, 0.4043, 0.6827], ["O", 0.6697, 0.4986, 0.6493], ["Zn", 0.9224, 0.9756, 0.8011], ["O", 0.6743, 0.1086, 0.9057], ["Zn", 0.1601, 0.6633, 0.6197], ["O", 0.3877, 0.4218, 0.7818], ["O", 0.0625, 0.4283, 0.7039], ["O", 0.4948, 0.0111, 0.9623], ["Zn", 0.8354, 0.6053, 0.8915], ["Zr", 0.6466, 0.1754, 0.9426], ["O", 0.0108, 0.6667, 0.646], ["O", 0.2683, 0.2755, 0.7269], ["Zr", 0.0178, 0.9687, 0.8934], ["O", 0.7003, 0.0243, 0.6539], ["Zn", 0.1991, 0.3993, 0.7183], ["Zn", 0.6526, 0.4638, 0.9489], ["Zr", 0.5824, 0.0305, 0.6878], ["Zn", 0.4722, 0.7416, 0.7363], ["Zr", 0.884, 0.0315, 0.6685], ["Zn", 0.8361, 0.9957, 0.9464], ["O", 0.1687, 0.3323, 0.96], ["O", 0.957, 0.7562, 0.9099], ["O", 0.7197, 0.4596, 0.8714], ["O", 0.1747, 0.8391, 0.6054], ["Zn", 0.5095, 0.8211, 0.6327], ["Zr", 0.3972, 0.8909, 0.7989], ["Zn", 0.2559, 0.2901, 0.807], ["Zr", 0.4872, 0.4589, 0.7457], ["O", 0.3688, 0.3086, 0.6552]]}, "structure_after_r2scan": {"lattice_angstrom": [[9.567, 5.524, 0.0], [-9.567, 5.524, 0.0], [0.0, 0.0, 49.341]], "sites_fractional": [["Ga", 0.0008, 0.5, 0.5665], ["Ga", 0.1681, 0.8336, 0.5678], ["Ga", 0.0055, 0.0001, 0.5703], ["Ga", 0.1723, 0.3348, 0.5686], ["Ga", 0.3377, 0.6718, 0.569], ["Ga", 0.3384, 0.1692, 0.5677], ["Ga", 0.5012, 0.5021, 0.5681], ["Ga", 0.6674, 0.8338, 0.5715], ["Ga", 0.5052, 0.0028, 0.5696], ["Ga", 0.6696, 0.334, 0.5681], ["Ga", 0.8333, 0.6688, 0.5685], ["Ga", 0.8386, 0.1673, 0.5683], ["N", 0.1699, 0.6683, 0.5551], ["N", 0.3378, 0.0015, 0.556], ["N", 0.1698, 0.1673, 0.5559], ["N", 0.3345, 0.503, 0.5558], ["N", 0.5044, 0.8376, 0.5563], ["N", 0.5039, 0.3356, 0.5554], ["N", 0.6675, 0.6694, 0.5558], ["N", 0.8374, 0.9988, 0.5572], ["N", 0.6708, 0.1676, 0.5558], ["N", 0.8332, 0.5016, 0.5552], ["N", 0.0017, 0.8344, 0.5557], ["N", 0.005, 0.333, 0.5554], ["Ga", 0.1677, 0.6672, 0.5159], ["Ga", 0.3344, 0.0001, 0.5162], ["Ga", 0.1665, 0.1665, 0.5162], ["Ga", 0.3333, 0.5006, 0.5162], ["Ga", 0.5011, 0.8341, 0.5166], ["Ga", 0.5007, 0.334, 0.5159], ["Ga", 0.6668, 0.6676, 0.5164], ["Ga", 0.8336, 0.9989, 0.517], ["Ga", 0.6669, 0.1665, 0.5161], ["Ga", 0.8329, 0.5005, 0.5158], ["Ga", 1.0, 0.8337, 0.5162], ["Ga", 0.0008, 0.3329, 0.5159], ["N", 0.0, 0.5, 0.503], ["N", 0.1667, 0.8333, 0.503], ["N", 0.0, 0.0, 0.503], ["N", 0.1667, 0.3333, 0.503], ["N", 0.3333, 0.6667, 0.503], ["N", 0.3333, 0.1667, 0.503], ["N", 0.5, 0.5, 0.503], ["N", 0.6667, 0.8333, 0.503], ["N", 0.5, 0.0, 0.503], ["N", 0.6667, 0.3333, 0.503], ["N", 0.8333, 0.6667, 0.503], ["N", 0.8333, 0.1667, 0.503], ["Ga", 0.0, 0.5, 0.4634], ["Ga", 0.1667, 0.8333, 0.4634], ["Ga", 0.0, 0.0, 0.4634], ["Ga", 0.1667, 0.3333, 0.4634], ["Ga", 0.3333, 0.6667, 0.4634], ["Ga", 0.3333, 0.1667, 0.4634], ["Ga", 0.5, 0.5, 0.4634], ["Ga", 0.6667, 0.8333, 0.4634], ["Ga", 0.5, 0.0, 0.4634], ["Ga", 0.6667, 0.3333, 0.4634], ["Ga", 0.8333, 0.6667, 0.4634], ["Ga", 0.8333, 0.1667, 0.4634], ["N", 0.1667, 0.6667, 0.4504], ["N", 0.3333, 1.0, 0.4504], ["N", 0.1667, 0.1667, 0.4504], ["N", 0.3333, 0.5, 0.4504], ["N", 0.5, 0.8333, 0.4504], ["N", 0.5, 0.3333, 0.4504], ["N", 0.6667, 0.6667, 0.4504], ["N", 0.8333, 1.0, 0.4504], ["N", 0.6667, 0.1667, 0.4504], ["N", 0.8333, 0.5, 0.4504], ["N", 0.0, 0.8333, 0.4504], ["N", 1.0, 0.3333, 0.4504], ["Ga", 0.1667, 0.6667, 0.4107], ["Ga", 0.3333, 1.0, 0.4107], ["Ga", 0.1667, 0.1667, 0.4107], ["Ga", 0.3333, 0.5, 0.4107], ["Ga", 0.5, 0.8333, 0.4107], ["Ga", 0.5, 0.3333, 0.4107], ["Ga", 0.6667, 0.6667, 0.4107], ["Ga", 0.8333, 1.0, 0.4107], ["Ga", 0.6667, 0.1667, 0.4107], ["Ga", 0.8333, 0.5, 0.4107], ["Ga", 0.0, 0.8333, 0.4107], ["Ga", 1.0, 0.3333, 0.4107], ["N", 0.0, 0.5, 0.3978], ["N", 0.1667, 0.8333, 0.3978], ["N", 0.0, 0.0, 0.3978], ["N", 0.1667, 0.3333, 0.3978], ["N", 0.3333, 0.6667, 0.3978], ["N", 0.3333, 0.1667, 0.3978], ["N", 0.5, 0.5, 0.3978], ["N", 0.6667, 0.8333, 0.3978], ["N", 0.5, 0.0, 0.3978], ["N", 0.6667, 0.3333, 0.3978], ["N", 0.8333, 0.6667, 0.3978], ["N", 0.8333, 0.1667, 0.3978], ["Ga", 0.0, 0.5, 0.3581], ["Ga", 0.1667, 0.8333, 0.3581], ["Ga", 0.0, 0.0, 0.3581], ["Ga", 0.1667, 0.3333, 0.3581], ["Ga", 0.3333, 0.6667, 0.3581], ["Ga", 0.3333, 0.1667, 0.3581], ["Ga", 0.5, 0.5, 0.3581], ["Ga", 0.6667, 0.8333, 0.3581], ["Ga", 0.5, 0.0, 0.3581], ["Ga", 0.6667, 0.3333, 0.3581], ["Ga", 0.8333, 0.6667, 0.3581], ["Ga", 0.8333, 0.1667, 0.3581], ["N", 0.1667, 0.6667, 0.3451], ["N", 0.3333, 1.0, 0.3451], ["N", 0.1667, 0.1667, 0.3451], ["N", 0.3333, 0.5, 0.3451], ["N", 0.5, 0.8333, 0.3451], ["N", 0.5, 0.3333, 0.3451], ["N", 0.6667, 0.6667, 0.3451], ["N", 0.8333, 1.0, 0.3451], ["N", 0.6667, 0.1667, 0.3451], ["N", 0.8333, 0.5, 0.3451], ["N", 0.0, 0.8333, 0.3451], ["N", 1.0, 0.3333, 0.3451], ["H", 0.3333, 1.0, 0.3245], ["H", 0.1667, 0.1667, 0.3245], ["H", 0.3333, 0.5, 0.3245], ["H", 0.5, 0.8333, 0.3245], ["H", 0.6667, 0.6667, 0.3245], ["H", 0.6667, 0.1667, 0.3245], ["H", 0.8333, 0.5, 0.3245], ["H", 0.0, 0.8333, 0.3245], ["H", 1.0, 0.3333, 0.3245], ["Ga", 0.998, 0.5026, 0.998], ["Ga", 0.1622, 0.8314, 0.0005], ["Ga", 0.9964, 0.9979, 0.0008], ["Ga", 0.1662, 0.3317, 0.9983], ["Ga", 0.3297, 0.6646, 0.9991], ["Ga", 0.3323, 0.1679, 0.0002], ["Ga", 0.4943, 0.4988, 0.9993], ["Ga", 0.6615, 0.8302, 0.9994], ["Ga", 0.4952, 0.997, 0.0014], ["Ga", 0.6669, 0.3343, 0.0021], ["Ga", 0.8259, 0.6628, 0.9993], ["Ga", 0.8324, 0.1638, 0.0008], ["N", 0.1644, 0.6664, 0.0127], ["N", 0.3291, 0.9989, 0.013], ["N", 0.1641, 0.1663, 0.0131], ["N", 0.3294, 0.4987, 0.0127], ["N", 0.4968, 0.8314, 0.0131], ["N", 0.4988, 0.334, 0.0131], ["N", 0.6614, 0.6644, 0.0126], ["N", 0.829, 0.9966, 0.0132], ["N", 0.6647, 0.1645, 0.0133], ["N", 0.8337, 0.5007, 0.0133], ["N", 0.9949, 0.8289, 0.0128], ["N", 0.9992, 0.3343, 0.0114], ["Ga", 0.1665, 0.6664, 0.0522], ["Ga", 0.3325, 0.9999, 0.0526], ["Ga", 0.1664, 0.1672, 0.0524], ["Ga", 0.3328, 0.4998, 0.0521], ["Ga", 0.4996, 0.8326, 0.0525], ["Ga", 0.4996, 0.3338, 0.0526], ["Ga", 0.666, 0.6663, 0.0522], ["Ga", 0.8325, 0.9991, 0.0526], ["Ga", 0.6666, 0.1663, 0.0529], ["Ga", 0.8345, 0.5009, 0.0525], ["Ga", 0.9991, 0.8323, 0.0524], ["Ga", 0.0007, 0.3343, 0.0517], ["N", 0.0, 0.5, 0.0656], ["N", 0.1667, 0.8333, 0.0656], ["N", 0.0, 0.0, 0.0656], ["N", 0.1667, 0.3333, 0.0656], ["N", 0.3333, 0.6667, 0.0656], ["N", 0.3333, 0.1667, 0.0656], ["N", 0.5, 0.5, 0.0656], ["N", 0.6667, 0.8333, 0.0656], ["N", 0.5, 0.0, 0.0656], ["N", 0.6667, 0.3333, 0.0656], ["N", 0.8333, 0.6667, 0.0656], ["N", 0.8333, 0.1667, 0.0656], ["Ga", 0.0, 0.5, 0.1053], ["Ga", 0.1667, 0.8333, 0.1053], ["Ga", 0.0, 0.0, 0.1053], ["Ga", 0.1667, 0.3333, 0.1053], ["Ga", 0.3333, 0.6667, 0.1053], ["Ga", 0.3333, 0.1667, 0.1053], ["Ga", 0.5, 0.5, 0.1053], ["Ga", 0.6667, 0.8333, 0.1053], ["Ga", 0.5, 0.0, 0.1053], ["Ga", 0.6667, 0.3333, 0.1053], ["Ga", 0.8333, 0.6667, 0.1053], ["Ga", 0.8333, 0.1667, 0.1053], ["N", 0.1667, 0.6667, 0.1182], ["N", 0.3333, 1.0, 0.1182], ["N", 0.1667, 0.1667, 0.1182], ["N", 0.3333, 0.5, 0.1182], ["N", 0.5, 0.8333, 0.1182], ["N", 0.5, 0.3333, 0.1182], ["N", 0.6667, 0.6667, 0.1182], ["N", 0.8333, 1.0, 0.1182], ["N", 0.6667, 0.1667, 0.1182], ["N", 0.8333, 0.5, 0.1182], ["N", 0.0, 0.8333, 0.1182], ["N", 1.0, 0.3333, 0.1182], ["Ga", 0.1667, 0.6667, 0.1579], ["Ga", 0.3333, 1.0, 0.1579], ["Ga", 0.1667, 0.1667, 0.1579], ["Ga", 0.3333, 0.5, 0.1579], ["Ga", 0.5, 0.8333, 0.1579], ["Ga", 0.5, 0.3333, 0.1579], ["Ga", 0.6667, 0.6667, 0.1579], ["Ga", 0.8333, 1.0, 0.1579], ["Ga", 0.6667, 0.1667, 0.1579], ["Ga", 0.8333, 0.5, 0.1579], ["Ga", 0.0, 0.8333, 0.1579], ["Ga", 1.0, 0.3333, 0.1579], ["N", 0.0, 0.5, 0.1709], ["N", 0.1667, 0.8333, 0.1709], ["N", 0.0, 0.0, 0.1709], ["N", 0.1667, 0.3333, 0.1709], ["N", 0.3333, 0.6667, 0.1709], ["N", 0.3333, 0.1667, 0.1709], ["N", 0.5, 0.5, 0.1709], ["N", 0.6667, 0.8333, 0.1709], ["N", 0.5, 0.0, 0.1709], ["N", 0.6667, 0.3333, 0.1709], ["N", 0.8333, 0.6667, 0.1709], ["N", 0.8333, 0.1667, 0.1709], ["Ga", 0.0, 0.5, 0.2105], ["Ga", 0.1667, 0.8333, 0.2105], ["Ga", 0.0, 0.0, 0.2105], ["Ga", 0.1667, 0.3333, 0.2105], ["Ga", 0.3333, 0.6667, 0.2105], ["Ga", 0.3333, 0.1667, 0.2105], ["Ga", 0.5, 0.5, 0.2105], ["Ga", 0.6667, 0.8333, 0.2105], ["Ga", 0.5, 0.0, 0.2105], ["Ga", 0.6667, 0.3333, 0.2105], ["Ga", 0.8333, 0.6667, 0.2105], ["Ga", 0.8333, 0.1667, 0.2105], ["N", 0.1667, 0.6667, 0.2235], ["N", 0.3333, 1.0, 0.2235], ["N", 0.1667, 0.1667, 0.2235], ["N", 0.3333, 0.5, 0.2235], ["N", 0.5, 0.8333, 0.2235], ["N", 0.5, 0.3333, 0.2235], ["N", 0.6667, 0.6667, 0.2235], ["N", 0.8333, 1.0, 0.2235], ["N", 0.6667, 0.1667, 0.2235], ["N", 0.8333, 0.5, 0.2235], ["N", 0.0, 0.8333, 0.2235], ["N", 1.0, 0.3333, 0.2235], ["H", 0.3333, 1.0, 0.2442], ["H", 0.1667, 0.1667, 0.2442], ["H", 0.3333, 0.5, 0.2442], ["H", 0.5, 0.8333, 0.2442], ["H", 0.6667, 0.6667, 0.2442], ["H", 0.6667, 0.1667, 0.2442], ["H", 0.8333, 0.5, 0.2442], ["H", 0.0, 0.8333, 0.2442], ["H", 1.0, 0.3333, 0.2442], ["O", 0.8638, 0.0852, 0.8151], ["O", 0.108, 0.1147, 0.7852], ["O", 0.3854, 0.0229, 0.703], ["O", 0.6045, 0.6769, 0.7526], ["Zr", 0.712, 0.1282, 0.8191], ["O", 0.3376, 0.5384, 0.7392], ["Zn", 0.9957, 0.8204, 0.6273], ["Zn", 0.4709, 0.9839, 0.8928], ["O", 0.8086, 0.6388, 0.9621], ["Zn", 0.5159, 0.3544, 0.624], ["Zn", 0.8194, 0.4175, 0.8444], ["Zr", 0.4052, 0.0621, 0.7435], ["Zn", 0.9705, 0.2301, 0.7844], ["O", 0.9701, 0.9932, 0.707], ["O", 0.505, 0.0925, 0.7835], ["O", 0.9944, 0.4958, 0.6032], ["O", 0.8841, 0.7173, 0.7295], ["O", 0.4886, 0.2637, 0.7512], ["O", 0.4407, 0.1016, 0.8704], ["O", 0.2329, 0.0048, 0.6534], ["O", 0.9895, 0.9891, 0.9639], ["O", 0.6613, 0.8321, 0.9619], ["O", 0.1569, 0.8368, 0.9613], ["O", 0.9369, 0.8029, 0.7982], ["Zn", 0.6321, 0.0131, 0.7543], ["O", 0.0708, 0.9142, 0.8582], ["O", 0.2858, 0.388, 0.9041], ["Zn", 0.0714, 0.4073, 0.943], ["Zr", 0.189, 0.1679, 0.6305], ["Zr", 0.6776, 0.3126, 0.7716], ["Zn", 0.1083, 0.5366, 0.8157], ["Zn", 0.9386, 0.5796, 0.7269], ["O", 0.0213, 0.1433, 0.8735], ["Zn", 0.9621, 0.8011, 0.6927], ["O", 0.5868, 0.1918, 0.6664], ["O", 0.1781, 0.0863, 0.9132], ["O", 0.4894, 0.4956, 0.6052], ["O", 0.8382, 0.4288, 0.699], ["O", 0.2378, 0.9134, 0.8159], ["O", 0.8647, 0.9317, 0.7593], ["O", 0.0418, 0.178, 0.654], ["Zr", 0.0171, 0.516, 0.6713], ["Zn", 0.5005, 0.7637, 0.9411], ["Zn", 0.7878, 0.9368, 0.7251], ["Zr", 0.8659, 0.172, 0.8894], ["O", 0.3373, 0.6817, 0.6066], ["Zn", 0.1428, 0.9552, 0.7886], ["O", 0.4225, 0.8746, 0.6643], ["O", 0.8954, 0.8517, 0.6606], ["O", 0.0424, 0.006, 0.6078], ["O", 0.2002, 0.9867, 0.7506], ["Zn", 0.9806, 0.6748, 0.9458], ["Zr", 0.8725, 0.285, 0.7235], ["Zn", 0.5573, 0.2826, 0.8865], ["O", 0.164, 0.5093, 0.6481], ["O", 0.2831, 0.2319, 0.842], ["O", 0.3303, 0.6773, 0.9622], ["O", 0.5456, 0.9388, 0.8245], ["Zn", 0.3362, 0.5224, 0.6268], ["Zn", 0.8325, 0.5123, 0.6248], ["O", 0.4272, 0.8759, 0.7566], ["O", 0.1809, 0.3265, 0.6074], ["O", 0.7985, 0.2264, 0.8543], ["O", 0.811, 0.1103, 0.6994], ["Zr", 0.3378, 0.3276, 0.9368], ["Zn", 0.2729, 0.0566, 0.8504], ["Zn", 0.1576, 0.0078, 0.9493], ["Zn", 0.2223, 0.2826, 0.8734], ["Zn", 0.3361, 0.9924, 0.6211], ["O", 0.8744, 0.4227, 0.7526], ["O", 0.8147, 0.1466, 0.9627], ["O", 0.6372, 0.1576, 0.7286], ["Zn", 0.6567, 0.6607, 0.625], ["O", 0.2854, 0.6735, 0.798], ["O", 0.5161, 0.0213, 0.6083], ["O", 0.5472, 0.4483, 0.706], ["O", 0.0069, 0.5208, 0.9604], ["O", 0.8448, 0.1821, 0.6057], ["Zn", 0.2456, 0.8562, 0.6778], ["O", 0.7202, 0.3212, 0.8109], ["O", 0.4829, 0.4846, 0.9619], ["O", 0.8283, 0.6731, 0.6061], ["O", 0.5994, 0.8865, 0.7171], ["O", 0.4984, 0.6394, 0.6512], ["O", 0.9941, 0.5832, 0.8344], ["Zn", 0.3885, 0.1589, 0.6747], ["Zn", 0.3133, 0.8313, 0.9463], ["Zn", 0.2919, 0.5226, 0.7794], ["O", 0.0823, 0.7096, 0.6971], ["O", 0.5259, 0.3508, 0.9195], ["O", 0.1239, 0.3858, 0.8015], ["Zn", 0.5016, 0.5032, 0.6729], ["O", 0.6691, 0.3265, 0.6063], ["O", 0.9629, 0.3298, 0.9115], ["Zn", 0.0325, 0.7694, 0.8331], ["O", 0.6743, 0.3286, 0.9645], ["Zr", 0.793, 0.7129, 0.7638], ["O", 0.8649, 0.3489, 0.6488], ["O", 0.005, 0.2298, 0.7444], ["Zn", 0.0184, 0.3473, 0.6231], ["O", 0.6807, 0.5007, 0.768], ["O", 0.654, 0.8231, 0.6084], ["O", 0.7684, 0.168, 0.7752], ["O", 0.8384, 0.985, 0.9078], ["O", 0.3219, 0.1694, 0.9631], ["O", 0.35, 0.1744, 0.6056], ["O", 0.4157, 0.8303, 0.9145], ["Zr", 0.0907, 0.0979, 0.7417], ["Zr", 0.6972, 0.1804, 0.6296], ["Zn", 0.6673, 0.3968, 0.6831], ["O", 0.6661, 0.4913, 0.6496], ["Zn", 0.915, 0.9654, 0.8013], ["O", 0.6622, 0.1322, 0.9068], ["Zn", 0.1571, 0.6583, 0.62], ["O", 0.3804, 0.4099, 0.7824], ["O", 0.0581, 0.4174, 0.7039], ["O", 0.4931, 0.0045, 0.9633], ["Zn", 0.8338, 0.601, 0.8924], ["Zr", 0.6598, 0.1631, 0.9465], ["O", 0.0073, 0.6593, 0.6463], ["O", 0.2611, 0.2614, 0.7276], ["Zr", 0.0089, 0.9696, 0.893], ["O", 0.6962, 0.0173, 0.6541], ["Zn", 0.1932, 0.3869, 0.7191], ["Zn", 0.6488, 0.4796, 0.9473], ["Zr", 0.5779, 0.0216, 0.6882], ["Zn", 0.4638, 0.7309, 0.7376], ["Zr", 0.8795, 0.0221, 0.6686], ["Zn", 0.8318, 0.979, 0.9469], ["O", 0.1778, 0.3372, 0.9607], ["O", 0.9513, 0.7575, 0.9098], ["O", 0.7242, 0.4494, 0.8732], ["O", 0.172, 0.8336, 0.6054], ["Zn", 0.5073, 0.8164, 0.6329], ["Zr", 0.3894, 0.8828, 0.7997], ["Zn", 0.2476, 0.2818, 0.808], ["Zr", 0.4812, 0.4477, 0.7464], ["O", 0.3649, 0.2998, 0.6556]]}, "definitions": "The barrier for holes is the channel's valence edge less the insulator's, and that for electrons is the insulator's conduction edge less the channel's. By our own rule, the glass's valence edge passes over one filled level for every 20 anions, which in oxides usually puts it 0.2 to 0.7 eV under the highest, and with nitrogen can put it further. Its conduction edge passes over up to as many empty levels that are spread over fewer than ten atoms.", "run_times": ["r²SCAN and HSE06 on the channel's crystal (4 atoms): 11 s on 16 vCPUs (Intel Xeon).", "melt, quench and vibrations of the glass with PET-MAD, 6 runs (122 atoms): 2,888 to 3,012 s each on 4 vCPUs (AMD EPYC).", "r²SCAN relaxation of the glass in the DFT code, 6 runs (122 atoms): 126 to 508 s each on 16 vCPUs (AMD EPYC).", "levels of the glass in the DFT code, once with HSE06 and twice with dielectric-dependent PBE0, 6 runs (122 atoms): 383 to 909 s each on 16 vCPUs (AMD EPYC, Intel Xeon).", "melt and quench of the insulator on the channel with PET-MAD, 10 runs (306 atoms): 651 to 2,883 s each on 16 vCPUs (AMD EPYC, Intel Xeon).", "r²SCAN relaxation of the stack in the DFT code, 10 runs (396 atoms): 434 to 730 s each on 16 vCPUs (AMD EPYC, Intel Xeon)."]}